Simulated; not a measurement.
{"material": "amorphous Nb₅₈La₄₂ oxide", "family": "optical oxide films and glasses", "design": {"base": "Nb", "second": "La", "second_percent": 42, "third": null, "third_percent": 0, "fourth": null, "fourth_percent": 0}, "nominal_atomic_percent": {"La": 13.64, "Nb": 18.83, "O": 67.53}, "method": "One cell of this glass, which learned potentials quenched from the melt and DFT then relaxed. One cell's values scatter about the glass's. Springs kept the hot anions from pairing. So fast a quench leaves more disorder than a real glass has, and the composition may really crystallise or unmix. VASP then calculated the cells in r²SCAN+rVV10 at one k-point, without spin. A cell counts as relaxed if no force is over 0.15 eV/Å. A learned potential proposes how the ions follow a strain or a field, and directions in which it slides are pinned. That can leave one cell's modulus a fifth too high. The moduli are Voigt's averages, an upper bound. Neighbours are counted within 1.32 times the cation's usual distance to its three nearest anions, and their means are over the cations. The mean bond length averages each kind of bond's median. The formation energy is from the elements' crystals and molecules, whose runs had their own cutoff and k-meshes, with no correction. The electrons' responses are plain r²SCAN's. The spectrum is of independent electrons on a finer mesh, with the empty bands raised by HSE06's shift. Tauc's line is fitted where α is 30,000 to 200,000 per cm, and no gap is given where it ends well below the cells' lowest transitions. The index is at 633 nm, from ε∞ in a finite field, with that spectrum's dispersion.", "check_against_measurements": {"summary": "Against measurements on dense films and bulk glasses of oxides and oxynitrides, this method's mean error, and its root-mean-square error in a change, were: density 1% low and 5% (45 cases); Young's modulus 18% low and 21% (29 cases); index 1% high and 3% (34 cases); dielectric constant κ 3% low and 37% (76 cases); Tauc gap 13% low and 23% (31 cases, and 1 with no value). Over amorphous materials of all sorts, they were 1% high and 2% for 50 bond lengths, and 1% high and 13% for 53 coordination numbers. No formation energy or thermal conductivity was compared.", "properties": {"density": {"bar": "met", "least_change_taken_as_resolved": "12%"}, "Young's modulus": {"bar": "missed, with an error in a change of 21% (23% among films), against a bar of 11% and 64% for predicting no change", "least_change_taken_as_resolved": "26%"}, "refractive index": {"bar": "missed, with an error in a change of 4.1% among films, against a bar of 3.5% and 19% for predicting no change", "least_change_taken_as_resolved": "7%"}, "dielectric constant κ": {"bar": "missed, with an error in a change of 37% (45% among films), against a bar of 15% and 90% for predicting no change", "least_change_taken_as_resolved": "57%"}, "Tauc gap": {"bar": "missed, with an error in a change of 23%, against a bar of 9% and 39% for predicting no change", "least_change_taken_as_resolved": "26%"}, "mean bond length": {"bar": "missed, with an error in a change of 2.7% among films, against a bar of 2% and 22% for predicting no change", "least_change_taken_as_resolved": "4%"}, "mean coordination number": {"bar": "missed, with an error in a change of 13% (15% among films), against a bar of 10% and 69% for predicting no change", "least_change_taken_as_resolved": "17%"}}}, "known_limit": "In the comparison with measurements, five of nine films with much La or Zr had a calculated κ of 1.6 to 1.8 times the measured one, though two of LaLuO₃ had a third too little. So a rise in κ that comes from adding either may not be real.", "atoms_in_the_cell": {"La": 14, "Nb": 18, "O": 66}, "density_g_per_cm3": 5.223, "youngs_modulus_gpa": 60.759, "mean_coordination": 6.188, "mean_bond_length_angstrom": 2.222, "formation_energy_ev_per_atom": -3.264, "static_dielectric_constant": 22.727, "refractive_index": 2.075, "tauc_gap_ev": 4.628, "bulk_modulus_gpa": 66.792, "shear_modulus_gpa": 22.53, "electronic_dielectric_constant": 4.136, "hse06_gap_between_levels_at_gamma_ev": 4.219, "failures": [], "structure_from_the_learned_potential": {"cubic_cell_side_angstrom": 11.477, "positions_angstrom": {"La": [[1.793, 8.053, 9.736], [8.852, 6.984, 7.508], [5.049, 0.238, 2.597], [8.43, 5.863, 11.094], [0.649, 0.221, 10.627], [9.334, 6.029, 3.988], [4.319, 6.104, 5.524], [3.438, 7.569, 2.292], [2.523, 0.718, 5.65], [2.832, 3.727, 8.126], [10.018, 9.982, 5.388], [1.9, 3.907, 3.446], [6.162, 3.955, 2.153], [8.701, 1.557, 8.42]], "Nb": [[10.873, 8.627, 1.516], [1.222, 10.569, 2.984], [6.814, 4.374, 7.45], [6.199, 9.122, 0.125], [5.845, 2.628, 10.588], [0.395, 6.108, 6.235], [0.181, 3.575, 10.386], [3.93, 11.431, 8.837], [9.96, 3.074, 1.556], [8.415, 0.049, 0.16], [5.027, 2.73, 4.903], [6.493, 8.69, 4.54], [3.085, 4.934, 11.477], [7.924, 1.465, 5.051], [9.621, 9.454, 9.597], [5.383, 8.583, 8.235], [10.934, 1.854, 5.088], [2.215, 8.909, 6.307]], "O": [[7.758, 9.872, 10.44], [1.033, 7.847, 7.334], [1.299, 11.203, 1.29], [6.998, 10.803, 1.135], [10.76, 9.883, 3.104], [9.91, 9.986, 0.466], [2.999, 10.773, 3.563], [3.7, 7.817, 7.889], [9.473, 7.593, 9.826], [1.752, 4.102, 0.95], [7.934, 0.283, 6.449], [3.157, 8.131, 4.973], [8.28, 8.216, 4.634], [3.042, 10.38, 7.077], [4.985, 8.879, 10.18], [5.084, 4.951, 7.59], [4.746, 0.861, 5.13], [4.732, 0.968, 10.132], [9.775, 7.22, 1.988], [6.443, 10.405, 3.964], [9.233, 9.437, 7.795], [6.639, 2.788, 8.752], [5.475, 10.505, 8.156], [4.054, 2.591, 3.212], [7.632, 5.494, 6.132], [6.813, 4.118, 11.261], [3.256, 1.383, 7.844], [1.417, 2.29, 9.736], [10.499, 7.458, 5.661], [6.694, 1.909, 3.629], [5.815, 8.362, 6.258], [5.556, 7.438, 3.574], [8.948, 1.451, 1.375], [9.261, 2.778, 5.611], [2.903, 6.806, 11.393], [5.65, 4.507, 4.35], [6.783, 7.527, 8.644], [8.597, 4.334, 2.17], [3.549, 3.309, 5.833], [7.504, 1.277, 10.558], [0.665, 0.733, 3.952], [11.235, 2.189, 0.292], [2.16, 5.5, 6.627], [9.689, 0.099, 9.963], [0.959, 2.799, 5.593], [10.343, 4.509, 0.225], [10.771, 5.424, 7.457], [10.344, 3.157, 9.205], [1.293, 8.656, 2.425], [0.338, 7.983, 0.095], [1.002, 9.926, 5.314], [4.857, 9.411, 1.402], [6.9, 7.503, 0.528], [4.168, 3.786, 10.27], [2.612, 10.502, 9.781], [2.919, 5.799, 3.673], [0.006, 5.312, 4.55], [10.939, 3.042, 3.096], [7.985, 5.081, 8.753], [5.585, 2.056, 0.884], [1.5, 4.954, 9.851], [11.476, 9.664, 9.502], [10.903, 0.658, 6.475], [4.319, 5.185, 1.34], [6.693, 2.792, 6.175], [9.374, 0.651, 4.185]]}}, "structure_relaxed_by_dft": {"cubic_cell_side_angstrom": 11.411, "positions_angstrom": {"La": [[1.8, 7.991, 9.672], [8.763, 6.911, 7.466], [5.008, 0.272, 2.542], [8.352, 5.829, 11.042], [0.65, 0.22, 10.575], [9.267, 5.976, 3.938], [4.345, 6.112, 5.474], [3.409, 7.547, 2.265], [2.462, 0.753, 5.627], [2.823, 3.719, 8.062], [9.991, 9.892, 5.416], [1.848, 3.89, 3.496], [6.145, 3.904, 2.109], [8.688, 1.482, 8.276]], "Nb": [[10.821, 8.597, 1.538], [1.205, 10.539, 3.014], [6.801, 4.263, 7.321], [6.154, 9.068, 0.14], [5.819, 2.589, 10.476], [0.391, 6.102, 6.228], [0.183, 3.576, 10.31], [3.921, 11.352, 8.757], [9.893, 3.074, 1.553], [8.375, 0.053, 0.157], [4.954, 2.724, 4.822], [6.518, 8.797, 4.548], [3.086, 4.913, 11.409], [7.698, 1.186, 4.989], [9.576, 9.368, 9.56], [5.381, 8.527, 8.223], [10.75, 1.839, 5.129], [2.269, 8.867, 6.281]], "O": [[7.704, 9.782, 10.386], [1.03, 7.822, 7.271], [1.286, 11.126, 1.295], [6.97, 10.719, 1.145], [10.673, 9.829, 3.116], [9.862, 9.956, 0.468], [2.99, 10.754, 3.555], [3.685, 7.796, 7.78], [9.475, 7.502, 9.773], [1.756, 4.116, 0.982], [7.855, 0.086, 6.454], [3.152, 8.109, 4.9], [8.251, 8.198, 4.554], [3.124, 10.356, 6.991], [4.91, 8.833, 10.132], [5.084, 4.885, 7.481], [4.73, 0.853, 5.082], [4.704, 0.942, 10.074], [9.724, 7.168, 1.942], [6.624, 10.594, 4.07], [9.164, 9.338, 7.765], [6.593, 2.715, 8.644], [5.506, 10.442, 8.132], [3.977, 2.568, 3.144], [7.632, 5.411, 6.02], [6.793, 4.065, 11.153], [3.253, 1.4, 7.789], [1.439, 2.282, 9.708], [10.395, 7.419, 5.679], [6.605, 1.925, 3.536], [5.917, 8.343, 6.266], [5.545, 7.591, 3.571], [8.848, 1.493, 1.367], [9.05, 2.577, 5.71], [2.907, 6.791, 11.321], [5.631, 4.492, 4.316], [6.741, 7.438, 8.692], [8.537, 4.395, 2.104], [3.431, 3.292, 5.707], [7.447, 1.245, 10.471], [0.612, 0.75, 3.96], [11.193, 2.211, 0.338], [2.172, 5.504, 6.566], [9.637, 0.083, 9.899], [0.834, 2.799, 5.643], [10.28, 4.499, 0.184], [10.726, 5.383, 7.453], [10.308, 3.087, 9.128], [1.278, 8.605, 2.498], [0.415, 8.024, 0.127], [1.037, 9.894, 5.3], [4.804, 9.404, 1.408], [6.814, 7.444, 0.584], [4.157, 3.765, 10.185], [2.587, 10.435, 9.686], [2.959, 5.754, 3.635], [0.023, 5.348, 4.507], [10.775, 3.056, 3.16], [7.93, 4.98, 8.645], [5.537, 2.027, 0.852], [1.519, 4.958, 9.775], [0.011, 9.603, 9.419], [10.803, 0.608, 6.511], [4.359, 5.186, 1.298], [6.591, 2.642, 6.089], [9.274, 0.603, 4.168]]}}, "run_times": ["melt and quench on the learned potential PET-MAD-S 1.6 (with VASP's single points, to correct its pressure), 6 runs (98 to 99 atoms): 4,306 to 5,817 s each on 4 vCPUs (AMD EPYC, Intel Xeon).", "r²SCAN+rVV10 relaxation in VASP, 6 runs (98 to 99 atoms): 620 to 1,667 s each on 16 vCPUs (AMD EPYC, Intel Xeon).", "r²SCAN response to a field in VASP, 4 runs (98 to 99 atoms): 2,104 to 5,361 s each on 16 vCPUs (AMD EPYC, Intel Xeon).", "r²SCAN+rVV10 force constants in VASP, 4 runs (98 to 99 atoms): 882 to 1,532 s each on 16 vCPUs (AMD EPYC, Intel Xeon).", "r²SCAN+rVV10 elastic constants in VASP, 6 runs (98 to 99 atoms): 1,199 to 1,968 s each on 16 vCPUs (AMD EPYC, Intel Xeon).", "HSE06 levels in VASP, 4 runs (98 to 99 atoms): 277 to 395 s each on 16 vCPUs (AMD EPYC, Intel Xeon).", "r²SCAN optical spectrum in VASP, 4 runs (98 to 99 atoms): 899 to 1,698 s each on 16 vCPUs (AMD EPYC, Intel Xeon).", "r²SCAN response to a field in VASP (again, by damped steps, as the Born charges had missed their sum rule), 2 runs (98 to 99 atoms): 2,853 to 5,735 s each on 16 vCPUs (AMD EPYC, Intel Xeon)."]}